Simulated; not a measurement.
{"formula": "CoSb3", "space_group": "Im-3", "property": "the elastic constants, and the bulk, shear and Young's moduli", "method": {"name": "small strains, starting from the crystal as relaxed in r²SCAN+D4", "program": "our DFT code", "run_in": "r²SCAN+D4", "as_run": ["Our DFT code strained the relaxed crystal, in r²SCAN+D4."], "in_general": "The cell is strained slightly along each independent direction, its atoms are relaxed, and the elastic constants are read from the stresses, in the ground state's own method and magnetic order. The moduli are Hill's means for a dense polycrystal at 0 K. They say how a perfect crystal gives at first, and nothing of when it yields or breaks. Our DFT code, VASP or ABINIT gives the forces and stresses, and our own scripts fit the constants to them. Outside our DFT code they also relax the atoms, and they correct VASP's stress for its cutoff."}, "notes": ["Our DFT code strained the relaxed crystal, in r²SCAN+D4."], "values": {"bulk_modulus_in_GPa": 95, "shear_modulus_in_GPa": 67, "Young's_modulus_in_GPa": 164}, "structure": {"cell": {"a": 9.02}, "sites": [["Co", "8c", 0.25, 0.25, 0.25], ["Sb", "24g", 0, 0.1586, 0.3339]], "relaxed_in": "r²SCAN+D4", "starting_structure": "a measured one from the Crystallography Open Database"}, "notes_on_the_results": {"notes": ["Elastic constants in GPa (atoms relaxed under strains of about 1%): C₁₁ = 207, C₁₂ = 39.5, C₄₄ = 58.3.", "A polycrystal, by Hill's mean: bulk modulus 95.4 GPa, shear modulus 67.4 GPa, Young's modulus 164 GPa, Poisson's ratio 0.21.", "A scan of these strained cells with the program dftd4 found no sharp step in D4."]}, "run_times": {"this_calculation": ["Our DFT code, r²SCAN+D4 relaxation in a fixed cell for the elastic constants, 3 runs (16 atoms, 9×9×9 k-mesh): from 29 s (1 step) to 6.8 min (4 steps) on 16 vCPUs (Intel Xeon), summing to 13 min.", "dftd4, D4 dispersion coefficients under strain (16 atoms): 1 s on 4 vCPUs (AMD EPYC).", "Together these used 3.4 vCPU-hours."]}}